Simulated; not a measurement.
{"property": "capture of carriers at a defect's level", "host": "4H-SiC", "formula": "SiC", "space_group": "P6_3mc", "defect": "Ge on a site of Si next to Ti on a site of Si", "symbol": "Ge_Si–Ti_Si", "level": "(0/-1)", "lies_on": "the hexagonal site of Si and the quasi-cubic site of Si", "series": ["Capture at the levels of Ge_Si–Ti_Si in 4H-SiC", "Capture at the (0/-1) level of Ge_Si in 4H-SiC, alone and with a neighbouring defect", "Capture at the (0/-1) level of Ti_Si in 4H-SiC, alone and with a neighbouring defect"], "method": "Every value is calculated by DFT, and not measured, in our plane-wave PAW DFT code. Each is under its method's name: the screened hybrid HSE06; DD-r²SCAN, which is r²SCAN with a share of 1/ε∞ = 0.151 of unscreened exact exchange; the middle-range hybrid HISS; or plain r²SCAN, whose gap is too narrow. The cell has 160 sites, on r²SCAN's lattice, with a shifted 2×2×2 k-mesh and smooth cutoffs centred on 390 eV (HSE06, DD-r²SCAN, HISS and r²SCAN). Each charge's start came from a search of many sites, shapes and spins in r²SCAN and HSE06, on an earlier build. HSE06 relaxed those starts. To find two states that a downhill path joins, one charge's structure is then given the other charge and relaxed. Each method relaxed both states at those spins, and followed each along the line through the minima, with closed shells kept unpolarised. Lower electronic states were searched for at both minima's structures, and not at the other points. The points take a looser SCF tolerance than the default, which moved a test's energy by under 0.2 meV. Where the carrier leaves its orbital on the defect, the difference of the two curves is extended as a straight line. Levels have Kumagai and Oba's correction (Phys. Rev. B 89, 195205), and count from that method's own band edges. The ions beyond the cell are added, as a second vibration that a point charge displaces, to the relaxation energies, Huang–Rhys factors, light, barriers and cross-sections. Cross-sections follow Alkauskas, Yan and Van de Walle (Phys. Rev. B 90, 075202), on each method's anharmonic curves. All take HSE06's electron–phonon coupling with the bands within 26 meV of the edge, uncorrected for the cell's charge, and a point charge's Sommerfeld factor at HSE06's harmonic mean mass. That analysis is by our own code. There is no spin–orbit coupling, dispersion term, vibrational entropy or narrowing of the gap by vibrations.", "lab_check": {"result": "This kind missed most of the marks that were set before it was compared with measurements. Only its levels passed. The figures are HSE06's, mostly for Si, Ge and GaN, and no gate oxide or silicon nitride was checked.", "levels": "Passed in HSE06 and DD-r²SCAN, and missed in the other two. 55 of 57 were found, and missed by 0.13 eV on average (10% of the gap), and by up to 0.67. DD-r²SCAN's missed by 0.13, HISS's by 0.18 and r²SCAN's by 0.28. Differences within a host missed by 0.14 eV, which is 90% of their mean size, though those over 0.2 eV had the right sign in 93% of pairs. The only three in oxides (Ga₂O₃ and ZnO) were all about 0.4 eV too shallow (34 to 71% of their depth). HSE06's gaps of GaN and AlN are 8% too narrow, and the other hybrids' 5 to 16% too wide. Oxides' gaps may be further off.", "relaxation_energies": "Missed. 20 were too large by 0.17 eV on average (53% of the measured mean), as an offset and not a factor, and the other hybrids' were larger still. In GaN about 0.07 eV of that comes from how the measured ones are defined. Changes within a host were good to 28%, and those over 0.1 eV had the right sign in 96% of pairs. Ten phonon energies were 37% too low, largely as they leave out the ions beyond the cell.", "light": "Missed. All 16 energies were too low, by 0.45 eV on average (17%; DD-r²SCAN's missed by 12% and HISS's by 11%) and by up to 1.3 in ZnO, though changes over 0.2 eV within a host all had the right sign. Ten widths in GaN were within 11% on average, but their order was unreliable.", "cross_sections": "Missed badly. 30 of 44 got a value. The 16 that release under three times their relaxation energy were off by a median factor of 10, and by up to 10⁵. The other 14 were off by a median factor of about 6,000, and by up to 10¹⁰ or more, nearly all too low, as were all 7 at attractive centres.", "barriers": "Missed. The cross-sections' own had a value for only 11, which missed by 0.02 eV on average, or as much as their size. Of the 16 classical barriers on the curves, 8 were under 0.1 eV, and the rest were 0.12 to 2.3 eV. So a high barrier or a small cross-section here doesn't show that the real capture is slow."}, "known_error": "A random sample, of 69 levels of 25 defects, was repeated in HSE06 in a cell about twice as large, at one k-point. In gaps over 2 eV the levels moved by 0.3% of the gap on average, the relaxation energies by 1.5% of their mean and the barriers by 5% of theirs. In narrower gaps those were 1.3%, 7% and 27%, the last mostly in a few cases. Cross-sections typically moved under twofold, but at worst by over 10⁵ (in Ge). By the later, fuller set of those repeats, about one in nine distances between the minima, and one in seven Huang–Rhys factors, moved by 10% or more. Searching 26 crossings in all coordinates changed their barriers by about 20% of their mean, and lowered 5 by over 0.1 eV. In a small cell, VASP's HSE06 repeated 172 sums of the two relaxation energies to 0.3% of their mean in the wider gaps, and to 0.5% in the narrower. In one more it ended in another electronic state, and was 55% higher. A barrier that rests on an extended curve is rough. Searching 61 defects again, with three times the random moves, found a lower state at 7 of their 183 stable charges (4%).", "definitions": "Q is the mass-weighted distance along the straight line from the higher charge's minimum (x = 0) to the lower's (x = 1). A charge's relaxation energy is its energy at the other's structure above its own minimum. Its phonon energy is from the cell's curvature along Q about that minimum, and its Huang–Rhys factor counts the phonons in its relaxation. A barrier on the curves is the least classical energy at which the two states meet, with the carrier at its band's edge. Tunnelling or a crossing off the line can make a real activation energy far lower, and a repulsive centre's field adds to it. Marcus's is (released − λ)²/4λ, for the mean relaxation energy λ, where the two are within twofold. A capture is inverted if it releases more than the final charge's relaxation energy. Light's energies are vertical ones, between the level and that band's edge. They're given where they lie in the gap and both charges keep the carrier on the defect, and don't show that it glows. A width is at half height, for a Gaussian. It takes one vibration along the line for all those in the cell, and so is narrower than they would give wherever soft and stiff ones both take part. A cross-section is for direct capture by many phonons alone, into one final structure, and is the coefficient over √(3kT/m), with the density-of-states mass. It leaves out capture through excited or hydrogen-like states, other vibrations, Auger capture and light, so a real one can be far larger. The carrier is taken to be in its band, though many oxides trap holes by themselves. A host's atom between the sites, with an empty site beside it, has sometimes just swung aside by about 1 Å, with its bonds whole. A small v is a vacancy.", "notes_with_values_in_HSE06_unless_they_name_another_method": ["Some of these results are doubtful; see the notes after them."], "band_gap_eV": {"HSE06": 3.14, "DD-r²SCAN": 3.5, "HISS": 3.68, "r²SCAN": 2.61}, "level_above_valence_band_eV": {"HSE06": 3.0, "DD-r²SCAN": 3.15, "HISS": 3.07, "r²SCAN": 2.74}, "distance_between_the_minima_u½Å": {"HSE06": 0.89, "DD-r²SCAN": 0.89, "HISS": 0.79, "r²SCAN": 0.96}, "longest_move_of_an_atom_Å": {"HSE06": 0.09, "DD-r²SCAN": 0.09, "HISS": 0.08, "r²SCAN": 0.1}, "part_of_each_relaxation_energy_from_ions_beyond_the_cell_eV": 0.09, "states": [{"charge": 0, "net_spin_μB": 0, "structure_in_HSE06": "One Ge lies on a 4-fold site of Si, with 4 C at 1.95 to 1.96 Å. One Ti lies on a 4-fold site of Si, with 4 C at 1.99 to 2.01 Å. Those two atoms are 3.15 Å apart.", "relaxation_energy_eV": {"HSE06": 0.4, "DD-r²SCAN": 0.41, "HISS": 0.45, "r²SCAN": 0.34}, "phonon_energy_meV": {"HSE06": 59, "DD-r²SCAN": 59, "HISS": 72, "r²SCAN": 49}, "Huang_Rhys_factor": {"HSE06": 6.0, "DD-r²SCAN": 6.1, "HISS": 5.8, "r²SCAN": 5.9}}, {"charge": -1, "net_spin_μB": 1, "structure_in_HSE06": "One Ge lies on a 4-fold site of Si, with 4 C at 1.93 to 1.98 Å. One Ti lies on a 4-fold site of Si, with 4 C at 2.02 to 2.10 Å. Those two atoms are 3.21 Å apart.", "relaxation_energy_eV": {"HSE06": 0.38, "DD-r²SCAN": 0.38, "HISS": 0.44, "r²SCAN": 0.26}, "phonon_energy_meV": {"HSE06": 55, "DD-r²SCAN": 56, "HISS": 68, "r²SCAN": 44}, "Huang_Rhys_factor": {"HSE06": 6.0, "DD-r²SCAN": 6.0, "HISS": 5.9, "r²SCAN": 4.6}}], "electron_capture": {"reaction": "Ge_Si–Ti_Si(0) + e⁻ → Ge_Si–Ti_Si(-1)", "centre": "neutral", "energy_released_eV": {"HSE06": 0.14, "DD-r²SCAN": 0.36, "HISS": 0.61, "r²SCAN": -0.13}, "barrier_on_the_curves_eV": {"HSE06": 0.04, "DD-r²SCAN": 0.0, "HISS": 0.02}, "Marcus's_barrier_eV": {"HSE06": 0.04, "DD-r²SCAN": 0.0, "HISS": 0.02, "r²SCAN": 0.16}, "emitted_light_eV": {"HISS": 0.17}, "absorbed_light_that_frees_the_carrier_eV": {"HSE06": 0.54, "DD-r²SCAN": 0.76, "HISS": 1.07, "r²SCAN": 0.21}, "direct_multiphonon_cross_section_at_300_K_cm²": {"HSE06": 2.3e-17, "DD-r²SCAN": 9.4e-17, "HISS": 5.6e-17, "r²SCAN": 5e-20}, "its_range_among_the_hybrids_in_decades": 0.6, "in_HSE06": {"coupling_eV_per_u½Å": 0.0081, "coupling_taken_at": "Ge_Si–Ti_Si(-1)", "Sommerfeld_factor_at_300_K": 1.0, "coefficient_at_300_K_cm³_per_s": 4.6e-10, "cross_section_cm²": {"150 K": 3.3e-17, "450 K": 1.9e-17}, "its_activation_energy_near_300_K_eV": -0.01}}, "hole_capture": {"reaction": "Ge_Si–Ti_Si(-1) + h⁺ → Ge_Si–Ti_Si(0)", "centre": "attractive", "energy_released_eV": {"HSE06": 3.0, "DD-r²SCAN": 3.15, "HISS": 3.07, "r²SCAN": 2.74}, "barrier_on_the_curves_eV": {"HSE06": "over 2.5", "DD-r²SCAN": "over 2.5", "HISS": "over 2.5", "r²SCAN": "over 2.5"}, "Marcus's_barrier_eV": {"HSE06": "over 2.5", "DD-r²SCAN": "over 2.5", "HISS": "over 2.5", "r²SCAN": "over 2.5"}, "emitted_light_eV": {"HSE06": 2.6, "DD-r²SCAN": 2.74, "HISS": 2.61, "r²SCAN": 2.4}, "its_width_at_0_K_eV": {"HSE06": 0.4, "DD-r²SCAN": 0.4, "HISS": 0.44, "r²SCAN": 0.36}, "absorbed_light_that_frees_the_carrier_eV": {"HISS": 3.51}, "doubts_on_the_cross_section": "In HSE06 the capture releases over three times its relaxation energy, where one vibration gives far too little, and other routes usually take over. An attractive centre often captures much faster through its hydrogen-like states.", "direct_multiphonon_cross_section_at_300_K_cm²": {"HSE06": "under 1e-24", "DD-r²SCAN": "under 1e-24", "HISS": "under 1e-24", "r²SCAN": "under 1e-24"}, "in_HSE06": {"coupling_eV_per_u½Å": 0.013, "coupling_taken_at": "Ge_Si–Ti_Si(-1)", "Sommerfeld_factor_at_300_K": 13.0}}, "agreement_between_methods": {"the_level_lies": {"in the gap's upper half": "HSE06, DD-r²SCAN and HISS", "outside the gap": "r²SCAN"}, "the_lower_barrier_on_the_curves_is": {"the electron's": "HSE06, DD-r²SCAN, HISS and r²SCAN"}, "the_electron's_capture_is": {"not inverted": "HSE06, DD-r²SCAN and r²SCAN", "inverted": "HISS"}, "the_hole's_capture_is": {"inverted": "HSE06, DD-r²SCAN, HISS and r²SCAN"}, "range_of_λ_among_the_hybrids_as_percent_of_its_mean": 14}, "atoms_in_HSE06": {"orbital_that_takes_the_carrier": "By Löwdin's projections at x = 0.5 and one k-point, which can make like atoms differ, it has 82% on Ti1 (mostly d), and 2% on the half of the atoms that is furthest from the defect.", "bonds_and_near_distances_that_change_most_Å_from_0_to_-1": ["C1–Ti1 2.008 → 2.102", "C6–Ti1 1.996 → 2.058", "C7–Ti1 1.996 → 2.058", "C7–Si2 1.861 → 1.827", "C6–Si3 1.861 → 1.827", "Si1–C6 1.870 → 1.837"], "columns": "atom | place at x = 0, in Å from the defect's middle | move to x = 1, in Å | moments at x = 0 and 1, in μB | Bader charges likewise", "nearest_atoms": ["Ge1 | 0.78 0.45 1.30 | -0.03 -0.01 -0.01 | 0.00 0.01 | 1.58 1.58", "Ti1 | -0.78 -0.45 -1.30 | -0.03 -0.02 -0.07 | 0.00 0.77 | 1.89 1.69", "C1 | -0.83 -0.48 0.71 | -0.01 -0.01 0.02 | 0.00 0.02 | -2.32 -2.40", "C2 | 2.37 -0.48 0.64 | 0.00 0.00 0.00 | 0.00 0.00 | -2.56 -2.57", "C3 | 0.77 2.29 0.64 | 0.00 0.00 0.00 | 0.00 0.00 | -2.56 -2.57", "C4 | 0.77 0.45 3.26 | 0.00 0.00 0.00 | 0.00 0.00 | -2.55 -2.57", "C5 | -2.42 -1.40 -1.89 | -0.07 -0.04 -0.01 | 0.00 0.01 | -2.63 -2.73", "C6 | -0.77 1.46 -1.89 | 0.02 0.06 -0.02 | 0.00 0.02 | -2.64 -2.75", "C7 | 0.88 -1.39 -1.89 | 0.06 -0.01 -0.02 | 0.00 0.02 | -2.64 -2.75", "Si1 | -0.77 1.36 -3.75 | 0.01 0.02 0.01 | 0.00 0.01 | 2.86 2.86", "Si2 | 2.35 -0.45 -1.24 | 0.00 -0.01 -0.01 | 0.00 0.01 | 2.88 2.88", "Si3 | 0.78 2.26 -1.24 | -0.01 0.01 -0.01 | 0.00 0.01 | 2.88 2.88"]}, "curves_in_HSE06": {"columns": "x | Q in u½Å | the cell's energy in eV above its own minimum, of Ge_Si–Ti_Si(0) | of Ge_Si–Ti_Si(-1). Brackets mark a point that the curve leaves out, as one charge's electrons are changing their state there or before it, and a dash one that wasn't obtained.", "points": ["-2.68 | -2.38 | 2.611 | –", "-2.00 | -1.77 | 1.410 | –", "-1.33 | -1.18 | 0.610 | (1.143)", "-0.66 | -0.59 | 0.146 | (0.784)", "0.00 | 0.00 | 0.000 | 0.290", "0.25 | 0.22 | 0.020 | 0.163", "0.50 | 0.44 | 0.080 | 0.072", "0.75 | 0.67 | 0.178 | 0.018", "1.00 | 0.89 | 0.312 | 0.000", "1.69 | 1.50 | 0.872 | 0.138", "2.45 | 2.17 | 1.771 | 0.594", "3.24 | 2.87 | 2.996 | 1.393", "4.09 | 3.62 | 4.601 | 2.591"]}, "host_crystal": {"primitive_cell_Å": ["3.0779 0.0000 0.0000", "-1.5390 2.6655 0.0000", "0.0000 0.0000 10.0772"], "supercell_matrix": [[0, 4, 0], [2, -1, -1], [-5, -2, 0]], "nearest_image_Å": 12.3, "means_over_directions_in_r²SCAN": {"optical_permittivity": 6.64, "static_permittivity": 10.0, "mean_longitudinal_optical_phonon_meV": 121}, "masses_of_one_band_and_valley_in_HSE06": {"electron": {"density_of_states": 0.35, "harmonic_mean": 0.34}, "hole": {"density_of_states": 1.6, "harmonic_mean": 0.68}}}, "notes_on_the_results": {"notes_with_values_in_HSE06_unless_they_name_another_method": ["In the search for starts this pair at -1 lay above its separated parts at every Fermi level, so there it isn't bound, and would last only while they can't move.", "In r²SCAN the level lies outside the gap, so one of the two charges would give up its carrier to a band."]}, "run_times": ["HSE06 relaxation and search for lower electronic states in our DFT code, 3 runs (160 atoms): 21 to 50 s each on one H100.", "HSE06 in our DFT code: both charges' relaxations, the points of both curves, and the searches for lower electronic states (160 atoms): 229 s on one H100.", "HSE06 relaxation of the perfect supercell, and band edges in the primitive cell, in our DFT code (160 atoms): 12 s on one H200.", "HSE06 electron–phonon couplings with the band edges in our DFT code (160 atoms): 88 s on one H100.", "DD-r²SCAN in our DFT code: both charges' relaxations, the points of both curves, and the searches for lower electronic states (160 atoms): 249 s on one H100.", "DD-r²SCAN relaxation of the perfect supercell, and band edges in the primitive cell, in our DFT code (160 atoms): 15 s on one H100.", "HISS in our DFT code: both charges' relaxations, the points of both curves, and the searches for lower electronic states (160 atoms): 256 s on one H100.", "HISS relaxation of the perfect supercell, and band edges in the primitive cell, in our DFT code (160 atoms): 33 s on one H200.", "r²SCAN in our DFT code: both charges' relaxations, the points of both curves, and the searches for lower electronic states (160 atoms): 865 s on 32 vCPUs (Intel Xeon 6975P-C).", "r²SCAN relaxation of the perfect supercell, and band edges in the primitive cell, in our DFT code (160 atoms): 17 s on 32 vCPUs (AMD EPYC)."]}